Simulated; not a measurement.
{"formula": "LaFeRuSi2", "space_group": "I-4m2", "property": "relaxed structure and formation energy", "method": {"name": "r²SCAN", "program": "dft", "known_error": "On magnetic metals in our tests, it missed measured formation enthalpies by 0.08 eV per atom and volumes by 2% on average. Its competing phases and elements may have used any of our builds. Put on one zero, their energies agreed within 0.13 meV per atom in nine of ten, but about one magnetic run in fifty ended in another state."}, "notes": ["A learned potential took the relaxation's first steps, and DFT finished it. No distortion of lower symmetry was looked for, except any that an order of spins or orbitals brings, so the crystal may be unstable against one.", "The hull is built from a list of measured and predicted phases of these elements, in the same method. Most of those were relaxed by a learned potential and then loosely by DFT, which in a few left the potential's cell as it was.", "In our tests the cohesive energies of 22 transition metals missed by 0.4 eV per atom on average, and a compound carries its elements' errors in proportion.", "The states at the Fermi level are averaged over about 0.1 eV.", "Our list of phases has no other structure of this formula, so none was compared.", "r²SCAN puts the magnetic metals Cr, Fe and Co too low in energy beside many of their compounds, so one that has been made can seem unstable, most of all where that element is among its competing phases. In our tests, the formation energies of CoSb, Co₂P, Zr₂Co, HfCo₂, FeGe, FeSi and Cr₃Si lay about 0.1 to 0.2 eV per atom above measured ones, but those of Pt's alloys with Cr or Fe (CrPt₃, FePt, FePt₃ and Fe₃Pt) lay about as far below.", "r²SCAN can give a metal moments that are too large, or that the real one lacks, and can choose the wrong order."], "caution": "Some of these results are doubtful; see the notes after them.", "values": {"formation_energy_eV_per_atom": -0.68, "energy_above_hull_meV_per_atom": 52, "cohesive_energy_eV_per_atom": 5.53, "band_gap_eV": 0.0, "states_at_fermi_level_per_eV_per_atom": 0.5, "unenhanced_sommerfeld_coefficient_mJ_per_K2_per_mol_of_atoms": 1.18, "density_g_per_cm3": 6.72, "volume_Å3_per_atom": 17.38, "magnetic_order": "antiferromagnetic", "kind_of_order_is_decided_in_this_method": true, "net_moment_μB_per_formula_unit": 0.0, "dimensions_of_bonding": 3, "is_polar": false, "nearest_neighbours_Å": {"Fe–Si": 2.38, "Ru–Si": 2.38, "La–Si": 3.2}, "neighbours": {"La": "8 Si at 3.20 Å, 4 Fe at 3.31 Å and 4 Ru at 3.31 Å [2 more Si at 3.82 Å]", "Fe": "4 Si at 2.38 Å, 4 Ru at 2.89 Å and 4 La at 3.31 Å", "Ru": "4 Si at 2.38 Å, 4 Fe at 2.89 Å and 4 La at 3.31 Å", "Si": "2 Fe at 2.38 Å, 2 Ru at 2.38 Å, 1 Si at 2.74 Å and 4 La at 3.20 Å [1 more La at 3.82 Å]"}, "lowest_mixture_of_other_formulas": [{"formula": "LaFe3Si2", "space_group": "P6_3/mmc", "share_of_atoms": 0.4, "formation_energy_eV_per_atom": -0.456, "structure_is_from": "Alexandria"}, {"formula": "LaRu2Si2", "space_group": "I4/mmm", "share_of_atoms": 0.333, "formation_energy_eV_per_atom": -0.944, "structure_is_from": "the Materials Project"}, {"formula": "LaRuSi2", "space_group": "P2_1/m", "share_of_atoms": 0.267, "formation_energy_eV_per_atom": -0.882, "structure_is_from": "the Materials Project"}], "energy_above_that_mixture_meV_per_atom": 52}, "structure": {"cell": {"a": 4.09, "c": 10.392}, "sites": [["La", "2a", 0, 0, 0], ["Fe", "2c", 0, 0.5, 0.25], ["Ru", "2d", 0, 0.5, 0.75], ["Si", "4e", 0, 0, 0.3681]], "relaxed_in": "r²SCAN", "before_relaxation": {"source": "a calculated one from the Alexandria database", "space_group": "I-4m2", "cell": {"a": 4.15, "c": 9.969}, "sites": [["La", "2a", 0, 0, 0], ["Fe", "2c", 0, 0.5, 0.25], ["Ru", "2d", 0, 0.5, 0.75], ["Si", "4e", 0, 0, 0.3603]]}}, "notes_on_the_results": {"notes": ["The formation energy is relative to double hcp La, ferromagnetic bcc Fe, hcp Ru and diamond Si.", "In its magnetic order, a distortion strains the crystal by up to 0.6% and shifts atoms by up to 0.02 Å, which is averaged out in the structure that is given."]}, "run_times": {"relaxation_and_ground_state": ["The learned potential PET-OMat, first guess at the structure, which DFT may not use (5 atoms): 13 s on 4 vCPUs (AMD EPYC).", "r²SCAN single point, 19 runs: from 9 s (5 atoms, 512 k-points, light settings) to 82 s (10 atoms, 216 k-points, spin-polarised, light settings) on 4 vCPUs (Intel Xeon), summing to 8.5 min.", "r²SCAN single point, 4 runs (10 atoms): from 10 s (288 k-points, spin-polarised, light settings) to 19 s (256 k-points, light settings) on 16 vCPUs, summing to 59 s.", "r²SCAN relaxation, 2 runs (5 atoms): 19 s (512 k-points, 5 steps) and 35 s (400 k-points, spin-polarised, 7 steps) on 4 vCPUs (Intel Xeon).", "r²SCAN relaxation, 2 runs (10 atoms, 240 k-points, spin-polarised): 9 s (2 steps) and 35 s (9 steps) on 16 vCPUs (AMD EPYC).", "r²SCAN single point with band energies (10 atoms, 576 k-points, bands at 369 k-points, spin-polarised): 60 s on 16 vCPUs (Intel Xeon).", "Together these used 82 vCPU-minutes."]}}